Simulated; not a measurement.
{"series": "Wurtzites with 3 O on anion sites and 1 cation vacancy, in a cell of 48 formula units, stress-free", "what_changes": "the host", "about": "These values are gathered from the members' own records, and the series may have further members that aren't given here. A pair of members is compared in the methods that have both. The methods disagree on it if two put it in opposite orders, each by more than any stated margin, and it's otherwise too close to tell if one is within that margin. Signs are counted likewise. A percentage is null where the mean size is within the margin. Agreement between methods doesn't show that they're right.", "quantities": [{"quantity": "the rock salt phase's energy over the wurtzite phase's, in meV per formula unit", "methods_and_checks": ["DFT, from structures that the learned potential PET-MAD proposed. Each semilocal functional has its own relaxations, and any other method is a single point on those of r²SCAN+rVV10. Rock salt's cations are always quasi-random. The nearest checks against measurements follow, for r²SCAN+rVV10. The dopant's share past which rock salt is lower than wurtzite, against where it first appears in films: 33% off on 4 values (mark 25%). This missed our marks. It's 49% against 35 to 40% in AlScN, 37% against 58% in ZnMgO, and 19% against 30% in AlCrN."], "members": [{"member": "AlN", "r²SCAN+rVV10": 289.2, "r²SCAN": 330.5, "PBEsol": 201.4, "LDA": 185.1, "HSE06": 283.3}, {"member": "GaN", "r²SCAN+rVV10": 830.2, "r²SCAN": 884.8, "PBEsol": 801.1, "LDA": 817.1, "HSE06": 898.1}, {"member": "Al0.75Sc0.25N", "r²SCAN+rVV10": 154.0, "r²SCAN": 198.8, "PBEsol": 75.5, "LDA": 52.1, "HSE06": 162.9}, {"member": "Al0.67Sc0.33N", "r²SCAN+rVV10": 91.0, "r²SCAN": 136.3, "PBEsol": 22.0, "LDA": -3.3, "HSE06": 104.2}, {"member": "Al0.83Sc0.17N", "r²SCAN+rVV10": 186.5, "r²SCAN": 229.5, "PBEsol": 104.4, "LDA": 83.9, "HSE06": 188.6}, {"member": "Ga0.75Sc0.25N", "r²SCAN+rVV10": 423.4, "r²SCAN": 478.8, "PBEsol": 402.3, "LDA": 395.6, "HSE06": 491.0}], "agreement": {"margin": 2.0, "all methods": {"on_each_member's_sign": {"agree": 5, "disagree": 1}, "on_each_pair's_order": {"agree": 15, "disagree": 0}}, "r²SCAN against r²SCAN+rVV10": {"on_each_member's_sign": {"agree": 6, "disagree": 0}, "on_each_pair's_order": {"agree": 15, "disagree": 0}, "mean_difference": 47.4, "mean_absolute_difference_as_percent_of_the_mean_size": 14.4, "mean_absolute_difference_in_changes_between_members_as_percent_of_their_mean_size": 2.3}, "PBEsol against r²SCAN+rVV10": {"on_each_member's_sign": {"agree": 6, "disagree": 0}, "on_each_pair's_order": {"agree": 15, "disagree": 0}, "mean_difference": -61.3, "mean_absolute_difference_as_percent_of_the_mean_size": 18.6, "mean_absolute_difference_in_changes_between_members_as_percent_of_their_mean_size": 10.9}, "LDA against r²SCAN+rVV10": {"on_each_member's_sign": {"agree": 5, "disagree": 1}, "on_each_pair's_order": {"agree": 15, "disagree": 0}, "mean_difference": -74.0, "mean_absolute_difference_as_percent_of_the_mean_size": 22.5, "mean_absolute_difference_in_changes_between_members_as_percent_of_their_mean_size": 14.9}, "HSE06 against r²SCAN+rVV10": {"on_each_member's_sign": {"agree": 6, "disagree": 0}, "on_each_pair's_order": {"agree": 15, "disagree": 0}, "mean_difference": 25.6, "mean_absolute_difference_as_percent_of_the_mean_size": 8.4, "mean_absolute_difference_in_changes_between_members_as_percent_of_their_mean_size": 12.4}}}, {"quantity": "the wurtzite phase's gap, in eV", "methods_and_checks": ["DFT, from structures that the learned potential PET-MAD proposed. Each semilocal functional has its own relaxations, and any other method is a single point on those of r²SCAN+rVV10. The gap counts a defect's level. The nearest checks against measurements follow. The HSE06 gap, against AlScN, AlBN, AlYN and ZnMgO films: 12% off on 13 values (mark 10%); the changes are 39% off; 7 of 8 go the right way. This missed our marks."], "members": [{"member": "AlN", "r²SCAN+rVV10": 3.89, "r²SCAN": 3.89, "PBEsol": 3.19, "LDA": 3.46, "HSE06": 4.64}, {"member": "GaN", "r²SCAN+rVV10": 1.83, "r²SCAN": 1.8, "PBEsol": 1.35, "LDA": 1.56, "HSE06": 2.76}, {"member": "Al0.75Sc0.25N", "r²SCAN+rVV10": 3.73, "r²SCAN": 3.74, "PBEsol": 3.26, "LDA": 3.24, "HSE06": 4.62}, {"member": "Al0.67Sc0.33N", "r²SCAN+rVV10": 3.49, "r²SCAN": 3.52, "PBEsol": 3.04, "LDA": 3.01, "HSE06": 4.38}, {"member": "Al0.83Sc0.17N", "r²SCAN+rVV10": 3.99, "r²SCAN": 4.0, "PBEsol": 3.53, "LDA": 3.52, "HSE06": 4.92}, {"member": "Ga0.75Sc0.25N", "r²SCAN+rVV10": 2.17, "r²SCAN": 2.15, "PBEsol": 1.72, "LDA": 1.91, "HSE06": 3.03}], "agreement": {"margin": 0.03, "all methods": {"on_each_member's_sign": {"agree": 6, "disagree": 0}, "on_each_pair's_order": {"agree": 14, "disagree": 1}}, "r²SCAN against r²SCAN+rVV10": {"on_each_member's_sign": {"agree": 6, "disagree": 0}, "on_each_pair's_order": {"agree": 15, "disagree": 0}, "mean_difference": 0.0, "mean_absolute_difference_as_percent_of_the_mean_size": 0.5, "mean_absolute_difference_in_changes_between_members_as_percent_of_their_mean_size": 2.5}, "PBEsol against r²SCAN+rVV10": {"on_each_member's_sign": {"agree": 6, "disagree": 0}, "on_each_pair's_order": {"agree": 14, "disagree": 1}, "mean_difference": -0.502, "mean_absolute_difference_as_percent_of_the_mean_size": 15.8, "mean_absolute_difference_in_changes_between_members_as_percent_of_their_mean_size": 8.3}, "LDA against r²SCAN+rVV10": {"on_each_member's_sign": {"agree": 6, "disagree": 0}, "on_each_pair's_order": {"agree": 15, "disagree": 0}, "mean_difference": -0.4, "mean_absolute_difference_as_percent_of_the_mean_size": 12.6, "mean_absolute_difference_in_changes_between_members_as_percent_of_their_mean_size": 11.2}, "HSE06 against r²SCAN+rVV10": {"on_each_member's_sign": {"agree": 6, "disagree": 0}, "on_each_pair's_order": {"agree": 14, "disagree": 0, "too_close_to_tell": 1}, "mean_difference": 0.875, "mean_absolute_difference_as_percent_of_the_mean_size": 27.5, "mean_absolute_difference_in_changes_between_members_as_percent_of_their_mean_size": 6.9}}}, {"quantity": "the barrier to uniform reversal by the layered hexagonal structure, in meV per formula unit", "methods_and_checks": ["DFT, from structures that the learned potential PET-MAD proposed. Each semilocal functional has its own relaxations, and any other method is a single point on those of r²SCAN+rVV10. A barrier is its top over the starting state, so it leaves out the larger climb from any lower structure on the way. Barriers have no measured values. The nearest checks against measurements follow, for r²SCAN+rVV10. The steepest slope of a uniform reversal's energy against its polarisation, in stress-free cells, against alloy films' coercive fields: 4.0 times as large on 9 values (mark 50%). This missed our marks. In clamped AlScN it's 6 times. Films switch by nuclei and moving walls. That slope's relative changes, against those of coercive fields: the changes are 39% off; 12 of 14 go the right way. This met our marks."], "members": [{"member": "AlN", "r²SCAN+rVV10": 207.3, "r²SCAN": 215.9, "PBEsol": 176.5, "LDA": 175.4, "HSE06": 205.2}, {"member": "GaN", "r²SCAN+rVV10": 450.5, "r²SCAN": 456.7, "PBEsol": 429.2, "LDA": 446.1, "HSE06": 452.7}, {"member": "Al0.75Sc0.25N", "r²SCAN+rVV10": 124.4, "r²SCAN": 134.2, "PBEsol": 92.5, "LDA": 86.4, "HSE06": 124.5}, {"member": "Al0.67Sc0.33N", "r²SCAN+rVV10": 91.8, "r²SCAN": 101.7, "PBEsol": 62.7, "LDA": 55.5, "HSE06": 92.3}, {"member": "Al0.83Sc0.17N", "note": "No value, as the reversed state had 1 of its 24 columns turn back."}, {"member": "Ga0.75Sc0.25N", "r²SCAN+rVV10": 243.8, "r²SCAN": 254.8, "PBEsol": 225.1, "LDA": 227.2, "HSE06": 253.7}], "agreement": {"margin": 2.0, "all methods": {"on_each_member's_sign": {"agree": 5, "disagree": 0}, "on_each_pair's_order": {"agree": 10, "disagree": 0}}, "r²SCAN against r²SCAN+rVV10": {"on_each_member's_sign": {"agree": 5, "disagree": 0}, "on_each_pair's_order": {"agree": 10, "disagree": 0}, "mean_difference": 9.1, "mean_absolute_difference_as_percent_of_the_mean_size": 4.1, "mean_absolute_difference_in_changes_between_members_as_percent_of_their_mean_size": 1.3}, "PBEsol against r²SCAN+rVV10": {"on_each_member's_sign": {"agree": 5, "disagree": 0}, "on_each_pair's_order": {"agree": 10, "disagree": 0}, "mean_difference": -26.4, "mean_absolute_difference_as_percent_of_the_mean_size": 11.8, "mean_absolute_difference_in_changes_between_members_as_percent_of_their_mean_size": 4.3}, "LDA against r²SCAN+rVV10": {"on_each_member's_sign": {"agree": 5, "disagree": 0}, "on_each_pair's_order": {"agree": 10, "disagree": 0}, "mean_difference": -25.4, "mean_absolute_difference_as_percent_of_the_mean_size": 11.4, "mean_absolute_difference_in_changes_between_members_as_percent_of_their_mean_size": 10.4}, "HSE06 against r²SCAN+rVV10": {"on_each_member's_sign": {"agree": 5, "disagree": 0}, "on_each_pair's_order": {"agree": 10, "disagree": 0}, "mean_difference": 2.12, "mean_absolute_difference_as_percent_of_the_mean_size": 1.3, "mean_absolute_difference_in_changes_between_members_as_percent_of_their_mean_size": 3.1}}}, {"quantity": "the barrier on the lowest free path found, in meV per formula unit", "methods_and_checks": ["DFT, from structures that the learned potential PET-MAD proposed. Each semilocal functional has its own relaxations, and any other method is a single point on those of r²SCAN+rVV10. A barrier is its top over the starting state, so it leaves out the larger climb from any lower structure on the way. On a free path the rows of atoms needn't reverse in step, so its barrier depends on the cell's size. The main method is r²SCAN+rVV10. The other methods have only the saddle that is highest in the main one. Barriers have no measured values. The nearest checks against measurements follow, for r²SCAN+rVV10. The steepest slope of a uniform reversal's energy against its polarisation, in stress-free cells, against alloy films' coercive fields: 4.0 times as large on 9 values (mark 50%). This missed our marks. In clamped AlScN it's 6 times. Films switch by nuclei and moving walls. That slope's relative changes, against those of coercive fields: the changes are 39% off; 12 of 14 go the right way. This met our marks."], "members": [{"member": "AlN", "r²SCAN+rVV10": 83.3, "r²SCAN": 80.0, "PBEsol": 80.8, "LDA": 84.0, "HSE06": 80.1}, {"member": "GaN", "r²SCAN+rVV10": 112.3, "r²SCAN": 106.4, "PBEsol": 104.7, "LDA": 112.1, "HSE06": 102.7}, {"member": "Al0.75Sc0.25N", "r²SCAN+rVV10": 71.1, "r²SCAN": 69.1, "PBEsol": 67.5, "LDA": 69.5, "HSE06": 68.8}, {"member": "Al0.67Sc0.33N", "r²SCAN+rVV10": 62.4, "r²SCAN": 61.0, "PBEsol": 58.2, "LDA": 58.2, "HSE06": 60.3}, {"member": "Al0.83Sc0.17N", "note": "No value, for a reason that its own record gives."}, {"member": "Ga0.75Sc0.25N", "r²SCAN+rVV10": 93.9, "r²SCAN": 88.9, "PBEsol": 86.9, "LDA": 92.7, "HSE06": 85.8}], "agreement": {"margin": 2.0, "all methods": {"on_each_member's_sign": {"agree": 5, "disagree": 0}, "on_each_pair's_order": {"agree": 10, "disagree": 0}}, "r²SCAN against r²SCAN+rVV10": {"on_each_member's_sign": {"agree": 5, "disagree": 0}, "on_each_pair's_order": {"agree": 10, "disagree": 0}, "mean_difference": -3.52, "mean_absolute_difference_as_percent_of_the_mean_size": 4.2, "mean_absolute_difference_in_changes_between_members_as_percent_of_their_mean_size": 9.8}, "PBEsol against r²SCAN+rVV10": {"on_each_member's_sign": {"agree": 5, "disagree": 0}, "on_each_pair's_order": {"agree": 10, "disagree": 0}, "mean_difference": -4.98, "mean_absolute_difference_as_percent_of_the_mean_size": 5.9, "mean_absolute_difference_in_changes_between_members_as_percent_of_their_mean_size": 11.1}, "LDA against r²SCAN+rVV10": {"on_each_member's_sign": {"agree": 5, "disagree": 0}, "on_each_pair's_order": {"agree": 10, "disagree": 0}, "mean_difference": -1.3, "mean_absolute_difference_as_percent_of_the_mean_size": 1.9, "mean_absolute_difference_in_changes_between_members_as_percent_of_their_mean_size": 9.1}, "HSE06 against r²SCAN+rVV10": {"on_each_member's_sign": {"agree": 5, "disagree": 0}, "on_each_pair's_order": {"agree": 10, "disagree": 0}, "mean_difference": -5.06, "mean_absolute_difference_as_percent_of_the_mean_size": 6.0, "mean_absolute_difference_in_changes_between_members_as_percent_of_their_mean_size": 17.0}}}, {"quantity": "the polarisation that reverses by the layered hexagonal structure, in μC/cm²", "methods_and_checks": ["DFT, from structures that the learned potential PET-MAD proposed. Each semilocal functional has its own relaxations, and any other method is a single point on those of r²SCAN+rVV10. The nearest checks against measurements follow, for r²SCAN+rVV10. The polarisation, against the remanent one of AlScN, AlBN, AlYN, AlGdN, GaScN and ZnMgO films: 7% off on 15 values (mark 10%); the changes are 37% off; 6 of 6 go the right way. This met our marks."], "members": [{"member": "AlN", "r²SCAN+rVV10": 130.8, "r²SCAN": 130.6, "PBEsol": 129.5, "LDA": 131.7}, {"member": "GaN", "r²SCAN+rVV10": 130.0, "r²SCAN": 129.3, "PBEsol": 129.5, "LDA": 132.2}, {"member": "Al0.75Sc0.25N", "r²SCAN+rVV10": 112.6, "r²SCAN": 112.9, "PBEsol": 111.5, "LDA": 112.6}, {"member": "Al0.67Sc0.33N", "r²SCAN+rVV10": 106.4, "r²SCAN": 107.1, "PBEsol": 104.7, "LDA": 105.0}, {"member": "Al0.83Sc0.17N", "note": "No value, as the reversed state had 1 of its 24 columns turn back."}, {"member": "Ga0.75Sc0.25N", "r²SCAN+rVV10": 117.2, "r²SCAN": 116.9, "PBEsol": 117.1, "LDA": 119.2}], "agreement": {"margin": 0.3, "all methods": {"on_each_member's_sign": {"agree": 5, "disagree": 0}, "on_each_pair's_order": {"agree": 9, "disagree": 1}}, "r²SCAN against r²SCAN+rVV10": {"on_each_member's_sign": {"agree": 5, "disagree": 0}, "on_each_pair's_order": {"agree": 10, "disagree": 0}, "mean_difference": -0.04, "mean_absolute_difference_as_percent_of_the_mean_size": 0.4, "mean_absolute_difference_in_changes_between_members_as_percent_of_their_mean_size": 5.1}, "PBEsol against r²SCAN+rVV10": {"on_each_member's_sign": {"agree": 5, "disagree": 0}, "on_each_pair's_order": {"agree": 9, "disagree": 0, "too_close_to_tell": 1}, "mean_difference": -0.94, "mean_absolute_difference_as_percent_of_the_mean_size": 0.8, "mean_absolute_difference_in_changes_between_members_as_percent_of_their_mean_size": 6.0}, "LDA against r²SCAN+rVV10": {"on_each_member's_sign": {"agree": 5, "disagree": 0}, "on_each_pair's_order": {"agree": 9, "disagree": 1}, "mean_difference": 0.74, "mean_absolute_difference_as_percent_of_the_mean_size": 1.1, "mean_absolute_difference_in_changes_between_members_as_percent_of_their_mean_size": 13.9}}}]}